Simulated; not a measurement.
{"title": "Diffusion of Au through hexagonal NbN, by Nb vacancies", "series": ["Au in conducting nitrides, on a metal's site", "Guests in hexagonal NbN, on the Nb site"], "method": "Plane-wave PAW DFT in our DFT code, in a neutral periodic cell of the ideal crystal, of fixed size, at 0 K, with no zero-point energy or spin–orbit coupling. The learned potential PET-OMat-S 1.0 proposed starting structures, and gives none of the values. r²SCAN relaxed them with quicker settings: a 2×2×2 k-mesh, a smearing of 0.2 eV, coarser grids, larger cores for a host's late metals, and plane waves that fade out around 390 eV. r²SCAN's energies are single points at those structures, on a 6×6×6 mesh (interpolated from a coarser one) with that cutoff at 510 eV and a search for lower electronic and magnetic states, and are extrapolated from a smearing of 0.1 eV to none. PBEsol, RPBE and optB86b-vdW gave single points on the coarse mesh, with spin only where r²SCAN has moments and with those structures stretched to each one's own lattice, and take r²SCAN's correction for the mesh.", "search": "The potential found 10 forms and tried 51 paths between them. r²SCAN then made 10 relaxations, screened the saddles that could matter by single points, and made 10 climbing-image elastic bands, from bent starts. No saddle's vibrations were calculated. The search allows one vacancy, within 5.2 Å of the guest, and at most one host atom on a wrong site, so it leaves out clusters of vacancies. This is diffusion through the perfect lattice, while in a real film grain boundaries are often much faster.", "definitions": "The migration barrier is the highest saddle of the lowest path found on which the guest can travel without end, over the defect's lowest form. The pair has to travel as a whole, so the vacancy must also get round the guest, or leave it and come back. A binding energy is positive where the two attract. The activation energies are the highest saddle over the lone guest on its site, with and without the cost of making the vacancy, and hold at low temperature while few guests are paired. But where a vacancy costs less than the binding energy, most guests on these sites are paired in equilibrium, so the one with equilibrium vacancies counts from the pair, and equals the migration barrier. Clusters aren't allowed for. A guest that prefers another sort of site has to pay that difference too. A removed host atom goes to a reservoir at either of two limits. Each is where the host meets that pure element (body-centred cubic Nb; N₂ gas) or, if that comes first, where the other element's vacancies cost nothing. Each method has its own limits, which are named as in r²SCAN. These are outer bounds, which ignore antisites, the host's other compounds and any that the guest would form. A relaxation volume is by how much the defect would swell the crystal at a fixed shape (which the bulk modulus also assumes), and directions are on the conventional cell's three axes.", "known_errors": "Against measurements, the main method's activation energies with equilibrium vacancies, taken at a pure element's chemical potential or midway between the two and not at these records' narrower limits, were 51% off on average (2.25 eV, and at worst 101% too high, for Mo in MoSi₂) for 10 cases in TiC, ZrC, NbC, NiAl, MoSi₂, TiSi₂, CoSi₂ and TiN, and 9 were too high. That misses our mark for the values. The other functionals erred alike. The cell's size and the search's limits explain a part. The rest, which wasn't tested, is probably that real samples are off stoichiometry, and diffuse by clusters of defects or along boundaries. So diffusion in a real film may be many decades faster. The barrier wasn't checked apart from the other terms. In tests, a final mesh 1.6 times as dense moved 9 barriers by 0.01 eV on average (0.4% of their size, and 0.03 eV at most), and 21 vacancies' formation energies by 0.03 eV on average (1.4% of their size, and 0.13 eV at most). Cells of twice the size moved 14 barriers by 0.09 eV on average (3.0% of their size, and 0.39 eV at most), and 12 vacancies' formation energies by 0.07 eV on average (2.3% of their size, and 0.29 eV at most). VASP in our DFT code's place moved 7 barriers by 0.01 eV on average (0.3% of their size, and 0.02 eV at most), and 4 vacancies' formation energies by 0.01 eV on average (0.3% of their size, and 0.02 eV at most). The search can miss a lower path or form. Of 53 routes that a test searched again, twice as hard and with other potentials, 4 ended with a saddle or a resting form over 0.1 eV lower, and 2 with one that much higher, by up to 23% of the barrier. Binding energies are less sure in proportion. The denser mesh moved 7 of them by 0.03 eV on average (9% of their size, and 0.06 eV at most), and the larger cells moved 10 by 0.04 eV (10%, and 0.14 eV at most).", "host": {"name": "hexagonal NbN", "structure": "WC type", "space_group": "P-6m2 (187)", "r²SCAN lattice constants, Å": [2.953, 2.953, 2.876], "r²SCAN bulk modulus, GPa": 332, "supercell": "128 sites, at least 11.5 Å from their images", "formation energy, eV per atom": {"r²SCAN": -1.33, "PBEsol": -1.33, "RPBE": -0.95, "optB86b-vdW": -1.34}, "r²SCAN mean Bader charges, e": {"Nb": 1.59, "N": -1.59}, "r²SCAN chemical potentials, in eV from the pure elements'": {"Nb-rich": {"Nb": 0.0, "N": -2.66}, "N-rich": {"Nb": -2.66, "N": 0.0}}}, "values": {"migration barrier, eV": {"r²SCAN": 2.62, "PBEsol": 2.53, "RPBE": 2.51, "optB86b-vdW": 2.52}, "vacancy's formation energy, eV": {"against pure Nb": {"r²SCAN": 3.69, "PBEsol": 3.69, "RPBE": 3.07, "optB86b-vdW": 3.71}, "Nb-rich": {"r²SCAN": 3.69, "PBEsol": 3.69, "RPBE": 3.07, "optB86b-vdW": 3.71}, "N-rich": {"r²SCAN": 1.03, "PBEsol": 1.03, "RPBE": 1.17, "optB86b-vdW": 1.04}}, "activation energy with equilibrium vacancies, eV": {"Nb-rich": {"r²SCAN": 5.9, "PBEsol": 5.89, "RPBE": 5.22, "optB86b-vdW": 5.88}, "N-rich": {"r²SCAN": 3.24, "PBEsol": 3.22, "RPBE": 3.31, "optB86b-vdW": 3.21}}, "binding energy of the lowest pair, eV": {"r²SCAN": 0.41, "PBEsol": 0.33, "RPBE": 0.36, "optB86b-vdW": 0.35}, "activation energy at a fixed concentration of vacancies, eV": {"r²SCAN": 2.21, "PBEsol": 2.2, "RPBE": 2.15, "optB86b-vdW": 2.17}, "r²SCAN binding energy of a pair 5.11 Å apart, partly with the quicker settings, eV": -0.1, "the path's highest hop that moves the guest": {"in which": "the guest moves 2.93 Å", "its top over the lowest pair, eV": {"r²SCAN": 1.76, "PBEsol": 1.81, "RPBE": 1.66, "optB86b-vdW": 1.79}}, "directions": "That barrier is for travel within the (0 0 1) plane or any equivalent. A vacancy that goes further than 5.2 Å from the guest wasn't tried, and might open more directions at that barrier.", "migration barrier in all three dimensions (an upper bound), eV": {"r²SCAN": 3.59, "PBEsol": 3.54, "RPBE": 3.33, "optB86b-vdW": 3.49}, "agreement": "r²SCAN, PBEsol, RPBE and optB86b-vdW put the migration barrier from 2.51 to 2.62 eV, a spread of 4% of r²SCAN's value."}, "rates": {"about": "Each is log₁₀ of a rate in s⁻¹, as ν exp(−E/kT) with that functional's energy. ν is 4 THz, the frequency in a sine-shaped well of the limiting hop's r²SCAN height, length and mass. That leaves out the entropy and the number of equivalent hops, which can add two or more decades, and an error of 0.1 eV is 0.75 decades at 400 °C.", "one pair's passages over the highest saddle": {"100 °C": {"r²SCAN": -22.7, "PBEsol": -21.6, "RPBE": -21.3, "optB86b-vdW": -21.5}, "400 °C": {"r²SCAN": -7.0, "PBEsol": -6.4, "RPBE": -6.2, "optB86b-vdW": -6.3}, "800 °C": {"r²SCAN": 0.3, "PBEsol": 0.7, "RPBE": 0.8, "optB86b-vdW": 0.8}}}, "the lowest form, in r²SCAN": {"form": "The guest is on a site of Nb, 0.02 Å from its centre. Empty site: Nb (2.9 Å from the guest).", "guest's nearest atoms' distances, Å": {"N": [2.38, 2.38, 2.42, 2.43, 2.45, 2.45], "Nb": [2.81, 2.81, 2.84, 2.94, 2.94, 2.95, 2.96]}, "guest's Bader charge, e": 0.06, "guest's Bader volume, Å³": 16.9, "guest's moment, μB": 0.0, "relaxation volume, Å³": -1.6, "atoms around the guest (x y z from it, Å)": "N 1.51 -0.95 1.57; N 1.51 -0.95 -1.57; N 0.00 1.88 -1.53; N 0.00 1.88 1.53; N -1.65 -0.94 1.54; N -1.65 -0.94 -1.54; Nb -0.02 0.00 2.81; Nb -0.02 0.00 -2.81; Nb 1.48 -2.42 0.00; Nb 1.48 2.54 0.00; Nb -1.50 -2.53 0.00; Nb -1.45 2.57 0.00; Nb -2.96 -0.02 0.00"}, "the highest saddle, in r²SCAN": {"on a hop in which": "an atom of Nb moves 2.89 Å", "that atom's nearest atoms' distances, Å": {"N": [2.01, 2.01, 2.32, 2.33, 2.58, 2.6], "Au": [2.53]}, "guest's nearest atoms' distances, Å": {"N": [2.2, 2.2, 2.51, 2.51, 2.55, 2.56], "Nb": [2.53, 2.68, 2.68, 2.84, 2.85]}, "guest's Bader charge, e": -0.08, "guest's Bader volume, Å³": 15.4, "guest's moment, μB": 0.02, "relaxation volume, Å³": -0.5, "atoms around the guest (x y z from it, Å)": "N -1.33 -0.78 -1.56; N -1.33 -0.78 1.57; N 0.38 1.97 -1.51; N 0.39 1.97 1.51; Nb 2.29 1.08 0.01; N 1.95 -0.66 -1.50; N 1.96 -0.66 1.51; Nb -2.67 0.16 0.00; Nb -1.18 -2.41 0.00; Nb 0.36 0.19 -2.82; Nb 0.36 0.19 2.82; Nb -1.02 2.70 0.00; Nb 1.84 -2.27 0.00"}, "path": {"about": "Energies here are r²SCAN's with the quicker settings, over form A, which is the lowest with the final ones. These hops can be repeated without end, and each round advances the guest by 2.56 Å along [1 -1 0] on average.", "forms": {"A": {"energy, eV": 0.0, "form": "The guest is on a site of Nb, 0.02 Å from its centre. Empty site: Nb (2.9 Å from the guest)."}}, "hops": [{"from": "A", "to": "A", "in which": "an atom of Nb moves 2.89 Å", "top, eV": 2.58}, {"from": "A", "to": "A", "in which": "an atom of Nb moves 2.71 Å", "top, eV": 2.31}, {"from": "A", "to": "A", "in which": "the guest moves 2.93 Å", "top, eV": 1.75}]}, "run_times": ["r²SCAN relaxation of the perfect supercell, in our DFT code (128 atoms): 78 s on 16 vCPUs (AMD EPYC).", "r²SCAN single points at the full cutoff, on the fine mesh with a search for lower electronic states, and on the coarse mesh, in our DFT code, 9 runs (127 to 128 atoms): 542 to 6,989 s each on 16 vCPUs (AMD EPYC, Intel Xeon).", "single points in PBEsol, RPBE, optB86b-vdW, in our DFT code, 4 runs (127 to 128 atoms): 111 to 5,803 s each on 8 vCPUs (AMD EPYC, AMD EPYC 9755, Intel Xeon).", "relaxations of a reference crystal or molecule in each functional, in our DFT code, 8 runs (1 to 2 atoms): 7 to 22 s each on 8 vCPUs (AMD EPYC, Intel Xeon).", "a search for forms and paths with the learned potential PET-OMat-S 1.0, which only proposes structures (127 atoms): 701 s on 8 vCPUs (AMD EPYC).", "a stretch of the search for the lowest path, which is many r²SCAN relaxations and elastic bands, in our DFT code, 3 runs (127 atoms): 4 to 3,156 s each on 16 vCPUs (AMD EPYC, Intel Xeon).", "a search for single sites' forms with the learned potential PET-OMat-S 1.0, which only proposes structures, 2 runs (127 to 128 atoms): 68 to 329 s each on 4 vCPUs (AMD EPYC).", "r²SCAN relaxations of one site, in our DFT code, 2 runs (127 to 128 atoms): 95 to 106 s each on 8 vCPUs (AMD EPYC)."]}